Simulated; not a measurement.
{"formula": "Ba8Ca", "space_group": "I4/mmm", "property": "orbital make-up of the electronic states", "method": {"name": "r²SCAN, with Löwdin's projections of the states", "program": "our DFT code", "known_error": "In our tests on 61 crystals, our DFT code and VASP agreed within 0.05 eV on a centre and 1 point on a share nine times in ten, but another choice of orbitals often changes a share by 10 to 60% of itself, and typically moves a centre by 0.1 eV, or by 0.3 for an early metal's d and 0.7 for a metal's p."}, "notes": ["Our DFT code projects the states on free atoms' orbitals, made orthogonal by Löwdin's method, and our own script averages over energy, so counts and shares are approximate."], "caution": "Some of these results are doubtful; see the notes after them.", "values": {"filled_shells": null, "shares_at_the_fermi_level_percent": null}, "structure": {"cell": {"a": 13.39, "c": 6.421}, "sites": [["Ba", "8h", 0.3367, 0.3367, 0], ["Ba", "8i", 0.3283, 0, 0], ["Ca", "2a", 0, 0, 0]], "relaxed_in": "r²SCAN", "starting_structure": "a calculated one from the Alexandria database"}, "ground_state": {"method": "r²SCAN", "program": "our DFT code", "energy_above_hull_meV_per_atom": 14, "magnetic_order": "ferromagnetic", "kind_of_order_is_decided_in_this_method": false}, "notes_on_the_results": {"notes": ["A run for this analysis departs from the ground state's: a moment differs by 0.16 μB. So one of the two isn't converged, or they are in different states. For that reason its figures, which follow, don't count as the crystal's values. Filled states per atom, of the shells that this analysis covers, with their centre, and in brackets their mean energies around the 10% and the 90% mark: Ba 5p, 6.0 electrons at −14.78 eV (−14.95 to −14.65). Energies are from the Fermi level, and states are counted down to −17 eV. A shell may have gaps between its marks, and a little weight in a distant band can pull either one far out.", "A run for this analysis departs from the ground state's: a moment differs by 0.16 μB. So one of the two isn't converged, or they are in different states. For that reason its figures, which follow, don't count as the crystal's values. States at the Fermi level, per eV and per atom of each element: Ba 5d 0.994 and Ca 3d 0.391. So the states there are 86% Ba 5d, 4% Ca 3d and 10% in other orbitals. The d shells of Ba and Ca are wide enough to take in part of their neighbours' states, so their shares can be too high. All the states, of both spins, per eV and atom: 1.026 at the Fermi level. Below it they average 1.309 over 0.3 eV and 1.075 over 1.5 eV, and above it 1.882 and 2.189. Within 1.5 eV of the Fermi level, and averaged over about 0.1 eV, that density is highest (2.56) at +1.20 eV. It is lowest (0.53) at the lower end of that range.", "The remaining notes are on the crystal's structure and ground state.", "The magnetic order is undecided, since a rougher run with opposed spins, which are slight within the atomic spheres, ended near or below parallel spins and wasn't followed up. DFT often gives a metal weak moments that the real one lacks, so this one's may not be real."]}, "run_times": {"this_property": ["Our DFT code, r²SCAN single point with density of states, 8 runs (9 atoms, 12×12×12 k-mesh for the density of states, spin-polarised): from 2.7 min (6×6×6 k-mesh) to 8.1 min (9×9×9 k-mesh) on 16 vCPUs (AMD EPYC), summing to 39 min.", "Of these, the runs added for the analysis of the shells (methods run: r²SCAN) used 5.1 vCPU-hours.", "Of these, the runs added for the analysis of the Fermi level (methods run: r²SCAN) used 5.4 vCPU-hours.", "A calculation may also rest on runs that weren't added for it."]}}